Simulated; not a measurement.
{"formula": "K3YF6", "space_group": "P2_1/c", "property": "the optical frequencies, with the atoms that move in each", "method": {"name": "lattice dynamics at Γ, starting from the crystal as relaxed in revPBE+D3", "program": "our DFT code", "run_in": "revPBE+D3", "as_run": ["Our DFT code calculated the vibrations at Γ by perturbation theory in revPBE+D3, for the relaxed crystal."], "in_general": "The harmonic frequencies at the zone centre of the primitive cell are calculated in the ground state's own method and magnetic order, for a metal or an insulator. They leave out the longitudinal shift, anharmonicity and the rest of the zone, so they can't show that a crystal is stable. Against 15 or more crystals' measurements, r²SCAN's and HSE06's highest frequency was typically 2 or 3% off, more if soft. Our DFT code gives the force constants, or VASP the forces on displaced atoms, from which our own scripts take them. The scripts impose the crystal's symmetry and the acoustic sum rule, and find the modes."}, "notes": ["Our DFT code calculated the vibrations at Γ by perturbation theory in revPBE+D3, for the relaxed crystal."], "structure": {"cell": {"a": 6.403, "b": 6.653, "c": 11.104, "beta": 124.54}, "sites": [["K", "2a", 0, 0, 0], ["K", "4e", 0.2304, 0.0508, 0.7454], ["Y", "2d", 0.5, 0, 0.5], ["F", "4e", 0.1713, 0.1761, 0.45], ["F", "4e", 0.2607, 0.7297, 0.428], ["F", "4e", 0.3927, 0.0592, 0.2773]], "relaxed_in": "revPBE+D3", "starting_structure": "a calculated one from the Materials Project"}, "values": {"lowest_optical_vibration_at_Γ_in_cm⁻¹": 39, "highest_vibration_at_Γ_without_the_longitudinal_shift_in_cm⁻¹": 445}, "notes_on_the_results": {"notes": ["Optical vibrations at Γ in cm⁻¹, each with the element that has the largest share of its kinetic energy: 39 (51% F), 42 (57% F), 55 (67% F), 57 (82% F), 60 (79% F), 73 (73% K), 75 (38% Y), 82 (53% K), 89 (61% K), 92 (67% F), 92 (62% K), 96 (74% F), 97 (86% K), 97 (48% F), 98 (52% F), 107 (73% K), 108 (56% K), 123 (67% F), 124 (45% F), 127 (70% K), 134 (54% K), 135 (73% K), 136 (86% K), 139 (73% K), 145 (53% F), 148 (53% F), 148 (55% F), 152 (53% K), 156 (45% K), 162 (47% F), 163 (65% K), 169 (59% F), 183 (71% F), 187 (66% F), 188 (93% F), 195 (63% F), 207 (100% F), 208 (58% F), 210 (88% F), 213 (100% F), 216 (97% F), 220 (63% F), 221 (55% F), 234 (99% F), 234 (77% F), 343 (100% F), 350 (100% F), 351 (100% F), 352 (75% F), 357 (74% F), 359 (74% F), 371 (72% F), 374 (73% F), 377 (99% F), 390 (69% F), 443 (100% F), 445 (100% F). In a polar crystal these are the transverse frequencies.", "Each element's frequency in cm⁻¹, if one of its atoms moved in every primitive cell, all in step, with the other atoms held, as a root mean square over sites and directions: K 127, Y 223 and F 243. The root mean square of all the frequencies at Γ, with the three acoustic ones as zero, is 213 cm⁻¹."]}, "run_times": {"this_calculation": ["Our DFT code, revPBE+D3 DFPT Γ-point phonons with their ground state (20 atoms, 24 k-points): 18 s on 16 vCPUs (AMD EPYC)."]}}